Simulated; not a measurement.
{"formula": "YRu2Al2B", "space_group": "P4/mmm", "property": "optical response and colour of a metal", "method": {"name": "r²SCAN", "program": "dft", "known_error": "In our tests on 21 metals, its reflectance near 633 nm missed the measured one by 4 percentage points in the median, but by 19 to 28 in copper, TiN and AuAl₂, and in an earlier test by 38 in VN."}, "notes": ["The spectrum is that of independent particles, without local fields or spin–orbit coupling. The free electrons' damping isn't calculated, but taken as 0.1 eV. The transitions between bands are smeared by 0.1 eV, and their lifetimes, which would smooth peaks and dips, are left out.", "A reflectance is a flat surface's at normal incidence, and the colour is that of its mirror reflection in daylight. They and ε are means over polarisations. The film is free-standing and has that mean ε, and the sunlight is AM1.5G. The sphere is far smaller than the wavelength, and a value for a range is a mean over photon energy. The dip is the lowest clear local minimum from 390 to 750 nm, and its place is only rough.", "The lowest plasmon is taken as the first energy at which ε₁ rises through zero with an ε₂ under 2, or under 5 if that zero is sharp. The strongest peak of energy loss can lie far higher."], "values": {"unscreened_plasma_energy_of_free_electrons_eV": 3.91, "least_unscreened_plasma_energy_over_polarisations_eV": 3.74, "polarisation_of_plasmon_and_onset": "along c", "lowest_plasmon_eV": 7.16, "interband_onset_eV": null, "reflectance_percent": {"450 nm": 36, "550 nm": 39, "633 nm": 41, "650 nm": 42}, "permittivity_at_633_nm": {"ε1": 2.0, "ε2": 11}, "dip_in_reflectance": {"wavelength_nm": 480, "reflectance_percent": 32}, "interband_ε2": {"0.5 eV": 34, "0.75 eV": 32, "1 eV": 27, "1.25 eV": 18, "1.5 eV": 13, "2 eV": 11, "3 eV": 12, "5 eV": 8.8}, "colour_CIELAB": {"L*": 68, "a*": 4, "b*": 3, "C*": 5}, "sunlight_absorbed_by_an_opaque_piece_percent": 51, "daylight_through_a_10_nm_film_percent": 41, "width_of_hyperbolic_range_eV": 0.0, "absorption_of_a_small_sphere_in_water_um2_per_um3": {"400 to 700 nm": 16, "700 to 1350 nm": 8.7}, "mean_interband_ε2_from_800_to_2500_nm": 25}, "structure": {"cell": {"a": 4.175, "c": 5.44}, "sites": [["Y", "1a", 0, 0, 0], ["Ru", "2e", 0, 0.5, 0.5], ["Al", "2h", 0.5, 0.5, 0.2403], ["B", "1b", 0, 0, 0.5]], "relaxed_in": "r²SCAN", "starting_structure": "a calculated one, made by putting other elements into a structure from the Materials Project or the Crystallography Open Database and relaxing it with the learned potential PET-OMat"}, "ground_state": {"method": "r²SCAN", "program": "dft", "energy_above_hull_meV_per_atom": 3, "magnetic_order": "none"}, "notes_on_the_results": {"notes": ["The free electrons' plasma energy is 3.91 eV (3.7 across c and 4.2 along c). The plasmon is given for light polarised along c, where the crystal conducts best. That polarisation's ε₁ first rises through zero at 2.01 eV, but with an ε₂ of 10 that is too damped to count as a plasmon. The lowest zero that is sharp, or has little loss, is the plasmon at 7.16 eV. By axis, the lowest plasmons are: none under 8 eV (a zero at 1.59 eV is too damped) across c and 7.16 eV (a zero at 2.01 eV is too damped) along c.", "Up to 8 eV, the mean ε₂ of the transitions between bands has a local peak of 12 at 3.0 eV. For light polarised along c, the ε₂ of the transitions between bands is already over 1 at 0.3 eV, the lowest energy that is looked at, so no onset is given. A clear window, in which it stays under 1 just above the plasmon, is looked for only where the plasmon lies under 5 eV.", "At 633 nm, by axis, ε is 3.1 + 11i across c and −0.34 + 11i along c. Depending on the polarisation, it reflects 40% across c and 44% along c, a contrast of 4 points.", "Between 0.5 and 5 eV, a small sphere of it in water absorbs with its most prominent peak at 2.32 eV, where its cross-section for each volume is 19 μm² per μm³ and ε is 1.9 + 9.0i for the polarisation that absorbs most. By 5 eV that cross-section has risen further, to 49. The sphere's plasmon needs ε₁ near −3.5 and a small ε₂.", "From 4.28 eV to 4.74 eV, ε₁ is negative for one polarisation and positive for another, and that is the widest of several such stretches. But to count as hyperbolic it has to be larger in size than ε₂ in both, and no such range is 0.05 eV wide. Within that stretch it comes nearest at 4.48 eV, where ε is 4.8 + 10i across c and −0.31 + 7.8i along c."]}, "run_times": {"this_property": ["r²SCAN single point with independent-particle optics (6 atoms, 640 k-points, 45 empty bands, k·p interpolation between the k-points): 10 min on 4 vCPUs (AMD EPYC)."]}}